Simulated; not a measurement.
{"formula": "KHg2SeBr8", "space_group": "P-1", "property": "magnetic ground state among collinear orders", "method": {"name": "r²SCAN+rVV10", "program": "dft", "known_error": "On insulators without a U in our tests, it told rightly whether a magnet has a net moment or is an antiferromagnet in 124 of 135, missed measured ordered moments by 0.4 μB on average, and gave an order to 9 of 22 that really have none. Its competing phases and elements may have used any of our builds. Put on one zero, their energies agreed within 0.13 meV per atom in nine of ten, but about one magnetic run in fifty ended in another state."}, "notes": ["The moments are spins alone, and a site's is that within a sphere whose radius is about 0.4 of its atom's shortest bond.", "A label such as Br1 counts that element's sites, in the structure's order.", "The values with spin–orbit coupling rest on a further run, with no atom moved and the spins started along c. All the others leave it out.", "Where the moments lie on non-metals, the gap in r²SCAN+rVV10 can be far narrower than a hybrid functional's."], "caution": "Some of these results are doubtful; see the notes after them.", "structure": {"cell": {"a": 6.741, "b": 7.38, "c": 8.603, "alpha": 83.03, "beta": 69.58, "gamma": 88}, "sites": [["K", "1a", 0, 0, 0], ["Hg", "2i", 0.5163, 0.4869, 0.7385], ["Se", "1b", 0, 0, 0.5], ["Br", "2i", 0.2285, 0.8489, 0.6585], ["Br", "2i", 0.2844, 0.9042, 0.2345], ["Br", "2i", 0.2302, 0.3768, 0.5293], ["Br", "2i", 0.2451, 0.3877, 1.0114]], "relaxed_in": "r²SCAN+rVV10", "starting_structure": "a calculated one from the Alexandria database"}, "values": {"magnetic_order": "antiferromagnetic", "kind_of_order_is_decided_in_this_method": true, "net_moment_μB_per_formula_unit": 0.0, "site_moments_μB": {"Se": [0.38, -0.38], "Br1": [0.04, -0.04], "Br3": [0.06, -0.06]}, "with_spin_orbit": {"sizes_of_spin_moments_μB": {"Se": 0.38}}, "without_it_on_the_same_k_points": {"sizes_of_spin_moments_μB": {"Se": 0.38}}, "list_of_orders": [{"order": "the ground state's order (spins opposed in all of the Se–Se pairs at 6.74 Å, all at 7.41 Å and all at 8.61 Å)", "energy_meV_per_magnetic_atom": -13.7}, {"order": "spins opposed in all of the Se–Se pairs at 6.74 Å, all at 7.41 Å and none at 8.61 Å", "energy_meV_per_magnetic_atom": -13.5}, {"order": "spins opposed in none of the Se–Se pairs at 6.74 Å, all at 7.41 Å and all at 8.61 Å", "energy_meV_per_magnetic_atom": -13.2}, {"order": "spins opposed in none of the Se–Se pairs at 6.74 Å, all at 7.41 Å and none at 8.61 Å", "energy_meV_per_magnetic_atom": -13.1}, {"order": "parallel spins", "energy_meV_per_magnetic_atom": 0}]}, "ground_state": {"method": "r²SCAN+rVV10", "program": "dft", "energy_above_hull_meV_per_atom": 85}, "notes_on_the_results": {"notes": ["By their coarse meshes of k-points, the list's energies can be several meV off.", "The crystal's relaxation moved far from the starting structure.", "Spins are opposed in all of the Se–Se pairs at 6.74 Å and in all at 7.38 Å. The spins form alternating (111) layers, 4.9 Å apart. With its spins parallel, the net moment is 1.00 μB per formula unit, which counts the spin outside the spheres too.", "This is the lowest state found from 13 collinear starts. The list's distances and energies, per Se, are from rougher runs with fewer k-points, on the structure relaxed from parallel spins. With the two compared states relaxed and with the full k-points, this state lies 14.7 meV per Se below parallel spins. The list leaves out further states, from −4.6 up."]}}